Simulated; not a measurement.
{"material": "ZrO2 with Al on 6.25% of the cation sites and compensating vacancies on 1.56% of the O sites, as a (111) film at -1% biaxial strain", "series": ["Fluorite oxides with 2 Al on cation sites and 1 anion vacancy, in a cell of 32 formula units, as a (111) film at -1% strain: the host changes", "ZrO2 with 2 Al on cation sites and 1 anion vacancy, in a cell of 32 formula units, as a (111) film: the strain changes", "ZrO2 with 2 X on cation sites and 1 anion vacancy, in a cell of 32 formula units, as a (111) film at -1% strain: the element X changes"], "method": "Plane-wave PAW DFT in our DFT code, with static nuclei, in a neutral periodic cell of 32 formula units, Zr30Al2O63. Structures were searched with the learned potential PET-MAD, which also proposed the steps, and relaxed on r²SCAN+rVV10's forces at the k-point (¼, ¼, ¼). Values in r²SCAN, PBEsol and LDA are each relaxed again in that functional, on its own lattice, and HSE06's are single points on the r²SCAN+rVV10 structures. Energies, gaps and charges are taken on four k-points that include Γ, after a search for lower electronic states, which also tries spin in the main method, and in the others if the gap is narrow. A gap is between the last filled and the first empty level there, a defect's included. The smooth cutoff is centred at 570 eV, or 510 eV in HSE06. The film is a bulk cell with no surfaces, whose plane is held at this strain from the same composition's stress-free polar phase (positive is tensile). It can stretch and shear out of that plane. The polar phase's long axis is a, its polar and spacer layers alternate along b, and its polar axis is c. Space groups are those of the pure oxides. The starting state was tested for a plateau by relaxing its atoms further, towards 0.001 eV/Å, and then its cell if they moved, and any fall of over 0.5 meV per formula unit was kept. The reversed states and any minimum on a route weren't tested so. The cations are in one fixed quasi-random arrangement. Coordinations are Hoppe's effective ones, with their weighted bond lengths. The dopants' and vacancies' sites aren't searched again in the reversed state, so it can differ in energy. Uniform reversal is a climbing elastic band on which the rows of anions along c are held in step, as is the ions' net shift along a and b. The atoms are otherwise free. A barrier is its top over the starting state. That top wasn't tested for a second unstable direction, so a lower way may lie beside it. The polarisation is half the charge that a reversal moves along c, by Berry phases. Those phases, and the images' and the reversed state's energies, are at (¼, ¼, ¼). The steepest slope is the field along c at which the band's own path would run downhill throughout. Nothing is relaxed in a field, so it only estimates the intrinsic coercive field. Real films switch by nuclei and moving walls, at lower fields. The free path holds no atoms, and its barrier depends on the cell's size. It was searched with PET-MAD, on which its way between the saddles rests. The other methods have only the saddle that is highest in the main one.", "known_errors": ["The checks against measurements give mean differences, for r²SCAN+rVV10 unless another method is named. Our marks were set beforehand. A value's is in brackets, and changes between compositions or stresses have to be within 50% of their size, with 80% going the right way.", "The polarisation by the tetragonal route, against spontaneous ones inferred from Y-doped HfO2 films: 12% off on 3 values (mark 20%). This met our marks.", "That polarisation, against √3 times the remanent one of (111) HfO2 films with Ce, Y or Zr: 2.1 times as large on 5 values (mark 20%); the changes are 46% off; 2 of 2 go the right way. This missed our marks. A remanent value counts only the part of a film that is polar and switches.", "The steepest slope of a uniform reversal's energy against its polarisation, on the route where it's least, against the coercive fields along c of (111) HfO2 films with Ce, Y or Zr: 7.7 times as large on 5 values (mark 50%). This missed our marks. Films switch by nuclei and moving walls.", "Barriers have no measured values. Other dopants weren't checked, nor the effects of vacancies or strain.", "VASP's r²SCAN+rVV10 differs by 4% on 22 barriers (of 74 meV per formula unit on average).", "In undoped crystals, on 24 barriers (of 106 meV per formula unit on average), the differences from the RPA are 5% for r²SCAN+rVV10, 7% for r²SCAN, 5% for PBEsol, 9% for LDA and 12% for HSE06.", "The free path is searched twice, the second time harder, and the lower sound one is kept. ", "Our DFT code warns that the Berry phases' mesh is coarse, but 2×2×4 k-points changed 15 polarisations by 0.3% at most.", "Another quasi-random arrangement of the dopants changed 48 uniform barriers by 11% on average, and 37 meV per formula unit at most."], "doubts": ["Some of these results are doubtful; see the notes after them."], "starting_state": {"r²SCAN+rVV10": {"a_b_c_A": [5.244, 5.036, 5.049], "angles_deg": [89.2, 89.2, 89.1], "volume_per_cation_site_A3": 33.32, "by_element": {"Al": {"coordination": 4.9, "bond_A": 1.879, "bader_charge_e": 2.59}, "Zr": {"coordination": 6.5, "bond_A": 2.132, "bader_charge_e": 2.69}, "O": {"coordination": 3.2, "bond_A": 2.111, "bader_charge_e": -1.36}}, "mean_anion_shifts_from_fluorite_A": {"tetragonal_along_a": 0.348, "polar_along_c": 0.211, "antipolar_along_c": 0.217}, "mean_stress_in_the_plane_GPa": -3.0}, "gap_eV": {"r²SCAN+rVV10": 4.08, "HSE06": 5.2}}, "uniform_reversal": {"by the tetragonal structure": {"motion": "The threefold oxygens go back through their fluorite sites, and the same layers end polar.", "no_band_to_a_reversed_state": "In r²SCAN+rVV10 the reversed state relaxed to a structure nearer to the tetragonal phase. It ended 0.18 Å rms from the pure tetragonal phase, with 0 atoms over 0.7 Å from its sites, and 7% of the way to the antipolar phase.", "barrier_to_the_tetragonal_phase_meV_per_formula_unit": {"r²SCAN+rVV10": 5.0, "HSE06": 4.7}, "r²SCAN+rVV10": {"tetragonal_minimum": "yes", "anions'_mean_travel_against_the_cations_A": 0.187, "effective_charge_of_an_anion_over_that_travel_e": -1.96, "images": {"charge_switched_uC_per_cm2": [0.0, 5.7, 10.9, 14.9, 21.2, 27.3, 34.5], "energy_meV_per_formula_unit": [0.0, 1.8, 4.4, 5.1, 1.5, -5.7, -10.0], "largest_force_left_eV_per_A": 0.03}}, "top": {"r²SCAN+rVV10": {"a_b_c_A": [5.242, 5.055, 5.067], "angles_deg": [88.8, 89.0, 88.9], "volume_per_cation_site_A3": 33.55, "by_element": {"Al": {"coordination": 4.0, "bond_A": 1.828, "bader_charge_e": 2.59}, "Zr": {"coordination": 6.3, "bond_A": 2.129, "bader_charge_e": 2.69}, "O": {"coordination": 3.1, "bond_A": 2.106, "bader_charge_e": -1.36}}, "mean_anion_shifts_from_fluorite_A": {"tetragonal_along_a": 0.326, "polar_along_c": 0.127, "antipolar_along_c": 0.114}, "mean_stress_in_the_plane_GPa": -1.2}, "gap_eV": {"r²SCAN+rVV10": 4.15, "HSE06": 5.27}}}, "with the layers changing roles": {"motion": "The spacer layers turn polar as the polar ones turn into spacers. Halfway is the Pbcn structure, or the tetragonal one where the antipolar shift vanishes.", "barrier_meV_per_formula_unit": {"r²SCAN+rVV10": 19.6, "PBEsol": 19.7, "HSE06": 18.0}, "polarisation_uC_per_cm2": {"r²SCAN+rVV10": 38.3, "PBEsol": 40.0}, "steepest_slope_as_a_field_there_and_back_MV_per_cm": {"r²SCAN+rVV10": [4.6, 2.2], "PBEsol": [4.1, 2.1]}, "reversed_state's_energy_meV_per_formula_unit": {"r²SCAN+rVV10": 16.8, "PBEsol": 16.1}, "antipolar_shift_near_halfway_A": {"r²SCAN+rVV10": 0.03, "PBEsol": 0.02}, "r²SCAN+rVV10": {"polarisation_normal_to_the_film_uC_per_cm2": 22.7, "anions'_mean_travel_against_the_cations_A": 0.41, "effective_charge_of_an_anion_over_that_travel_e": -1.97, "images": {"charge_switched_uC_per_cm2": [0.0, 4.7, 9.4, 14.0, 18.6, 23.5, 29.3, 35.7, 44.2, 50.9, 57.0, 63.1, 67.3, 72.0, 76.5], "energy_meV_per_formula_unit": [0.0, 1.4, 3.9, 6.6, 8.0, 7.4, 4.9, 3.5, 6.7, 12.7, 17.4, 19.7, 19.3, 17.8, 16.8], "largest_force_left_eV_per_A": 0.06}}, "top": {"r²SCAN+rVV10": {"a_b_c_A": [5.269, 5.048, 5.07], "angles_deg": [88.8, 88.7, 88.7], "volume_per_cation_site_A3": 33.69, "by_element": {"Al": {"coordination": 4.7, "bond_A": 1.878, "bader_charge_e": 2.59}, "Zr": {"coordination": 6.2, "bond_A": 2.127, "bader_charge_e": 2.69}, "O": {"coordination": 3.1, "bond_A": 2.107, "bader_charge_e": -1.36}}, "mean_anion_shifts_from_fluorite_A": {"tetragonal_along_a": 0.337, "polar_along_c": -0.124, "antipolar_along_c": 0.127}, "mean_stress_in_the_plane_GPa": -0.8}, "gap_eV": {"r²SCAN+rVV10": 4.02, "HSE06": 5.13}}}, "across the cation planes": {"motion": "The threefold oxygens go on through a plane of cations, by the Pbcm structure. That moves charge the opposite way to the other two routes.", "barrier_meV_per_formula_unit": {"r²SCAN+rVV10": 121.1, "r²SCAN": 134.4, "PBEsol": 120.8, "LDA": 117.0, "HSE06": 152.9}, "polarisation_uC_per_cm2": {"r²SCAN+rVV10": 74.0, "r²SCAN": 75.5, "PBEsol": 72.9, "LDA": 73.2}, "steepest_slope_as_a_field_there_and_back_MV_per_cm": {"r²SCAN+rVV10": [15.8, 12.5], "r²SCAN": [16.8, 13.2], "PBEsol": [15.9, 13.2], "LDA": [16.1, 13.7]}, "reversed_state's_energy_meV_per_formula_unit": {"r²SCAN+rVV10": 14.3, "r²SCAN": 14.6, "PBEsol": 11.2, "LDA": 12.1}, "r²SCAN+rVV10": {"polarisation_normal_to_the_film_uC_per_cm2": 43.8, "anions'_mean_travel_against_the_cations_A": 0.778, "effective_charge_of_an_anion_over_that_travel_e": -2.01, "images": {"charge_switched_uC_per_cm2": [0.0, 8.5, 16.6, 27.2, 41.8, 60.6, 82.5, 105.6, 125.4, 139.4, 148.0], "energy_meV_per_formula_unit": [0.0, 4.5, 19.4, 51.2, 87.2, 109.9, 120.9, 101.3, 57.4, 23.3, 14.3], "largest_force_left_eV_per_A": 0.04}}, "top": {"r²SCAN+rVV10": {"a_b_c_A": [5.239, 4.972, 5.015], "angles_deg": [90.3, 89.6, 89.8], "volume_per_cation_site_A3": 32.65, "by_element": {"Al": {"coordination": 5.2, "bond_A": 1.918, "bader_charge_e": 2.59}, "Zr": {"coordination": 6.2, "bond_A": 2.128, "bader_charge_e": 2.67}, "O": {"coordination": 3.1, "bond_A": 2.099, "bader_charge_e": -1.35}}, "mean_anion_shifts_from_fluorite_A": {"tetragonal_along_a": 0.366, "polar_along_c": 0.64, "antipolar_along_c": 0.64}, "mean_stress_in_the_plane_GPa": -0.9}, "gap_eV": {"r²SCAN+rVV10": 3.75, "HSE06": 4.89}}}}, "easiest_uniform_route": {"r²SCAN+rVV10": "with the layers changing roles", "PBEsol": "with the layers changing roles", "HSE06": "with the layers changing roles"}, "lowest_free_path_found": {"search": "PET-MAD relaxed 8 paths, towards 2 reversed states. The one that was kept, by its r²SCAN+rVV10 top, began as the route with the layers changing roles, taken as a moving front. It has 1 high summit in PET-MAD, of which r²SCAN+rVV10 refined 1.", "barrier_meV_per_formula_unit": {"r²SCAN+rVV10": 16.8, "r²SCAN": 14.6, "PBEsol": 16.2, "LDA": 19.3, "HSE06": 13.9}, "PET-MAD": {"deepest_well_on_the_way_under_both_polar_states_meV_per_formula_unit": 8}, "r²SCAN+rVV10": {"barrier_eV_per_cell": 0.54, "barrier_over_the_lowest_uniform_one": 0.86, "rows_of_oxygen_at_the_top": {"under a fifth of the way": 0, "on their way": 2, "over four fifths of the way": 14}}, "top": {"r²SCAN+rVV10": {"a_b_c_A": [5.28, 5.034, 5.071], "angles_deg": [88.9, 88.6, 88.7], "volume_per_cation_site_A3": 33.67, "by_element": {"Al": {"coordination": 4.9, "bond_A": 1.888, "bader_charge_e": 2.59}, "Zr": {"coordination": 6.3, "bond_A": 2.129, "bader_charge_e": 2.69}, "O": {"coordination": 3.2, "bond_A": 2.11, "bader_charge_e": -1.36}}, "mean_anion_shifts_from_fluorite_A": {"tetragonal_along_a": 0.358, "polar_along_c": -0.18, "antipolar_along_c": 0.19}, "mean_stress_in_the_plane_GPa": -1.4}, "gap_eV": {"r²SCAN+rVV10": 3.95, "HSE06": 5.05}}}, "changes": {"from": "ZrO2 with Al on 6.25% of the cation sites and compensating vacancies on 1.56% of the O sites, as a (111) film at 0% biaxial strain", "the barrier to uniform reversal with the layers changing roles, in meV per formula unit": {"r²SCAN+rVV10": -7.2, "PBEsol": -8.4, "HSE06": -7.9, "methods_agree_on_the_sign": "yes among these, but there is no value in r²SCAN and LDA"}, "the barrier to uniform reversal across the cation planes, in meV per formula unit": {"r²SCAN+rVV10": -9.9, "r²SCAN": -9.2, "PBEsol": -9.6, "LDA": -10.6, "HSE06": -9.0, "methods_agree_on_the_sign": "yes"}, "the barrier on the lowest free path found, in meV per formula unit": {"r²SCAN+rVV10": -6.3, "r²SCAN": -6.7, "PBEsol": -7.7, "LDA": -6.2, "HSE06": -7.4, "methods_agree_on_the_sign": "yes"}, "the polarisation that reverses across the cation planes, in μC/cm²": {"r²SCAN+rVV10": 0.3, "r²SCAN": 0.4, "PBEsol": 0.8, "LDA": 1.3, "methods_agree_on_the_sign": "too close to tell"}}, "r²SCAN+rVV10_structure_at_the_top_with_the_layers_changing_roles": {"cell_A": [[10.538, 0.107, 0.102], [0.13, 10.094, 0.102], [0.13, 0.107, 10.139]], "fractional_positions": {"Al": "0.9871 0.9872 0.0079; 0.2248 0.5148 0.2763", "Zr": "0.0084 0.9883 0.5201; 0.9969 0.2345 0.2521; 0.9962 0.2338 0.7696; 0.0028 0.4896 0.0176; 0.0128 0.4886 0.5131; 0.9991 0.7540 0.2532; 0.9797 0.7446 0.7584; 0.2488 0.0124 0.2792; 0.2574 0.0231 0.7634; 0.2620 0.2789 0.0474; 0.2619 0.2684 0.5272; 0.2356 0.5018 0.7772; 0.2604 0.7561 0.0311; 0.2607 0.7478 0.5146; 0.5030 0.9971 0.0279; 0.5039 0.9954 0.5232; 0.4980 0.2569 0.2801; 0.4849 0.2621 0.7858; 0.5119 0.4978 0.0313; 0.5138 0.4943 0.5262; 0.4907 0.7481 0.2732; 0.4822 0.7566 0.7739; 0.7429 0.9916 0.2735; 0.7358 0.9940 0.7700; 0.7604 0.2474 0.0221; 0.7650 0.2496 0.5226; 0.7518 0.4944 0.2713; 0.7403 0.4882 0.7716; 0.7583 0.7561 0.0227; 0.7590 0.7491 0.5182", "O": "0.1631 0.1388 0.1493; 0.0909 0.1173 0.3867; 0.1547 0.1272 0.6328; 0.0815 0.0704 0.8765; 0.1035 0.3830 0.1551; 0.1721 0.3898 0.4008; 0.1052 0.3701 0.6530; 0.1436 0.3670 0.9037; 0.1680 0.6222 0.1387; 0.0855 0.6154 0.3696; 0.1614 0.6125 0.6226; 0.0834 0.6243 0.8803; 0.0962 0.8740 0.0941; 0.1489 0.8683 0.3839; 0.1058 0.8709 0.6588; 0.4132 0.1506 0.1312; 0.3443 0.1310 0.3936; 0.4066 0.1325 0.6457; 0.3269 0.1592 0.8856; 0.3515 0.4089 0.1719; 0.4176 0.3619 0.4229; 0.3558 0.3878 0.6591; 0.3912 0.3975 0.9101; 0.4221 0.6609 0.1064; 0.3329 0.6276 0.3646; 0.4164 0.6443 0.6188; 0.3209 0.6564 0.8655; 0.3503 0.8950 0.1456; 0.3987 0.8770 0.3946; 0.3507 0.8860 0.6383; 0.3792 0.8954 0.8938; 0.6638 0.1027 0.1188; 0.5888 0.1052 0.3717; 0.6635 0.1013 0.6148; 0.5778 0.1052 0.8711; 0.6093 0.3626 0.1495; 0.6589 0.3649 0.3969; 0.6069 0.3586 0.6510; 0.6415 0.3615 0.9005; 0.6679 0.6036 0.1166; 0.5880 0.6029 0.3673; 0.6703 0.5987 0.6141; 0.5747 0.6015 0.8624; 0.6031 0.8639 0.1466; 0.6454 0.8617 0.3955; 0.6012 0.8613 0.6461; 0.6372 0.8624 0.8965; 0.9206 0.1236 0.1038; 0.8393 0.1363 0.3644; 0.9128 0.1296 0.6226; 0.8274 0.1421 0.8608; 0.8577 0.3713 0.1427; 0.9105 0.3753 0.3902; 0.8577 0.3751 0.6446; 0.8972 0.3779 0.8928; 0.9129 0.6344 0.1193; 0.8380 0.6407 0.3644; 0.9134 0.6340 0.6150; 0.8275 0.6385 0.8661; 0.8521 0.8768 0.1454; 0.9017 0.8802 0.3921; 0.8506 0.8767 0.6427; 0.8988 0.8823 0.8966"}}, "notes_on_the_results": {"doubts": ["The cell that is listed as the polar phase is strongly distorted, and lies 25% of the way to the tetragonal phase. The other energies count from it.", "In r²SCAN, the reversed state of the route with the layers changing roles relaxed to a structure nearer to the tetragonal phase. It ended 0.20 Å rms from the pure tetragonal phase, with 0 atoms over 0.7 Å from its sites, and 7% of the way to the antipolar phase.", "In LDA, the reversed state of the route with the layers changing roles relaxed to a structure nearer to the tetragonal phase. It ended 0.16 Å rms from the pure tetragonal phase, with 0 atoms over 0.7 Å from its sites, and 9% of the way to the polar phase."]}, "run_times": ["tighter r²SCAN+rVV10 relaxations of the phases in our DFT code, 5 runs (95 atoms): 45 to 105 s each on 8 vCPUs (AMD EPYC, Intel Xeon).", "one route's r²SCAN+rVV10 relaxations and elastic bands in our DFT code, with starts and steps from PET-MAD, 3 runs (95 atoms): 591 to 1,110 s each on 8 vCPUs (Intel Xeon).", "a search for paths with PET-MAD, and its r²SCAN+rVV10 saddles in our DFT code, 2 runs (95 atoms): 463 to 836 s each on 16 vCPUs (AMD EPYC).", "r²SCAN+rVV10 single points in our DFT code, with a search for lower electronic states and Bader charges (95 atoms): 1,745 s on 8 vCPUs (Intel Xeon).", "the phases, bands and saddle relaxed again in r²SCAN, in our DFT code, with steps from PET-MAD (95 atoms): 831 s on 8 vCPUs (AMD EPYC).", "tighter r²SCAN relaxations of the phases in our DFT code (95 atoms): 410 s on 8 vCPUs (Intel Xeon).", "r²SCAN single points in our DFT code, with a search for lower electronic states (95 atoms): 355 s on 8 vCPUs (Intel Xeon).", "the phases, bands and saddle relaxed again in PBEsol, in our DFT code, with steps from PET-MAD (95 atoms): 603 s on 8 vCPUs (AMD EPYC).", "tighter PBEsol relaxations of the phases in our DFT code (95 atoms): 241 s on 8 vCPUs (AMD EPYC).", "PBEsol single points in our DFT code, with a search for lower electronic states (95 atoms): 91 s on 8 vCPUs (AMD EPYC).", "the phases, bands and saddle relaxed again in LDA, in our DFT code, with steps from PET-MAD (95 atoms): 548 s on 8 vCPUs (Intel Xeon).", "tighter LDA relaxations of the phases in our DFT code (95 atoms): 152 s on 8 vCPUs (Intel Xeon).", "LDA single points in our DFT code, with a search for lower electronic states (95 atoms): 240 s on 8 vCPUs (Intel Xeon).", "HSE06 single points in our DFT code, with a search for lower electronic states (95 atoms): 3,541 s on 16 vCPUs (Intel Xeon).", "r²SCAN+rVV10 single points in our DFT code, with a search for lower electronic states and Berry phases (95 atoms): 2,078 s on 8 vCPUs (Intel Xeon).", "r²SCAN single points in our DFT code, with a search for lower electronic states and Berry phases (95 atoms): 623 s on 8 vCPUs (Intel Xeon).", "PBEsol single points in our DFT code, with a search for lower electronic states and Berry phases (95 atoms): 547 s on 8 vCPUs (Intel Xeon).", "LDA single points in our DFT code, with a search for lower electronic states and Berry phases (95 atoms): 196 s on 8 vCPUs (Intel Xeon).", "HSE06 single points in our DFT code, with a search for lower electronic states (95 atoms): 11 s on one H100."]}